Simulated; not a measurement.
{"material": "amorphous SiO₂/largely crystalline HfO₂ with an oxide layer of 50% Ce and 50% W", "family": "dipole layers between amorphous silica and largely crystalline hafnia", "design": {"dopant": "Ce", "codopant": "W", "share": 50}, "added_cations_1e14_per_cm2": {"Ce": 3.63, "W": 3.63}, "method": "Learned potentials made this structure. NEP89 quenched the two films, and PET-MAD relaxed them, and then, with every mass set to 25 u, melted the middle of the stack at 5000 K, held it at 3200 K for 4.5 ps, cooled it to 1400 K in 9 ps and then to 100 K, and relaxed it. r²SCAN at 500 eV (PAW, Γ point, dipole correction) then relaxed it for up to 12 steps, towards 0.12 eV/Å. Atoms tagged 0 stayed where the potentials put them, and those tagged 2 moved as one body. The undoped stacks' and crystalline oxides' values were calculated beforehand in the DFT code, with the same PAW files. A threshold shift is the vacuum step of a blank, which is the same stack with a layer of HfO₂, less this stack's.", "check_against_measurements": "This method missed its check: for six elements, differences between mean shifts were 0.32 V off, where 0.25 was allowed and predicting no change gives 0.44. That supports a large change's direction, and not its size. The other quantities are unchecked. No measured shift was compared for Ce. No measured shift was compared for W.", "limits": "There is no silicon channel, gate metal or fixed charge, and the layer was put at the interface by hand. The potentials have no explicit long-range electrostatics. PET-MAD's energies favour large dipoles more than r²SCAN's do, so it probably exaggerates differences between layers. The slab's free faces can set its gap. The melt's height is fixed by an assumed volume for each oxide, which the added thickness mostly repeats.", "note": "This is one small glass. Its step scatters from glass to glass by 0.6 to 1.2 V, depending on the layer, so only the mean of many is a prediction. A state's shares are as the DFT code divides it among the atoms, and another division would give other shares.", "zero_of_the_shifts": "The blank only adds HfO₂ to HfO₂, which should shift nothing, yet its vacuum step lies 0.26 ± 0.05 V from that of the stack with no layer, for an unknown cause. So the zero of these shifts is unsure by about that much, and those from the blank were mostly more negative than the measured ones.", "threshold_shift_of_all_cells_V": {"mean": -0.465, "standard_error": 0.059, "cells": 124, "mean_from_the_stack_with_no_layer": -0.196}, "left_out_of_the_mean_because": "the gap was under 0.2 eV", "r2SCAN": {"vacuum_step_hafnia_less_silica_eV": 0.602, "slab_gap_eV": 0.045, "highest_filled_state_shares": {"O": 0.96, "Si": 0.0, "Hf": 0.03, "Ce": 0.0, "W": 0.0}, "lowest_empty_state_shares": {"O": 0.03, "Si": 0.0, "Hf": 0.0, "Ce": 0.97, "W": 0.0}, "threshold_shift_V": -2.191, "largest_force_left_eV_per_angstrom": 0.07, "dopants": {"Ce": {"effective_coordination_number": 4.86, "oxygen_bond_angstrom": 2.231, "share_of_its_oxygens_on_Si": 0.05, "share_of_its_oxygens_on_Hf": 0.74}, "W": {"effective_coordination_number": 4.6, "oxygen_bond_angstrom": 1.842, "share_of_its_oxygens_on_Si": 0.11, "share_of_its_oxygens_on_Hf": 0.58}}, "Si_O_Si_bridges": 46, "oxygens_on_one_Si": 4, "O_O_bonds": 0}, "structure_from_the_learned_potentials": {"cell_angstrom": [10.5, 10.5, 30.0], "elements": "O Si O O Si O O O O O O O Si Si O O Si Si O O Si O O O O O O Si Si O Si Si O Si Si Si O Si O O O Si Si O O O O O Si Si O O Si Si O O O O O O Si O O O O Si O O O O Si O O O O Hf O O Hf O O O O O O O Hf O O O O O O Hf O O O O Hf O O O Hf Hf O O Hf Hf O O O O O O O O Hf O Hf O Hf Hf O Hf O Hf O Hf O Hf Hf O Hf O O Hf O Hf Hf O O Hf O Hf O O O O O O O O O O Ce O W O O W Ce O O O W W Ce O Ce O O O", "tags": "1110101000100111000001001001111110110001010111110001001000010100101100101222221122111122212121221122121111222111111212221222212121112121222112111111111111111111111111111111", "positions_angstrom": [[2.689, 5.327, 10.217], [1.927, 8.021, 11.982], [10.385, 1.819, 10.896], [10.174, 3.996, 5.171], [6.65, 1.602, 12.899], [6.128, 1.006, 5.649], [5.455, 1.356, 10.003], [4.032, 7.667, 8.272], [0.287, 7.834, 7.487], [8.171, 8.088, 7.836], [3.506, 0.811, 11.875], [9.475, 1.37, 5.562], [5.433, 10.312, 6.543], [3.27, 4.027, 9.429], [8.97, 10.06, 11.442], [1.366, 3.929, 11.92], [9.619, 8.668, 8.236], [2.504, 10.096, 6.805], [2.319, 4.42, 5.549], [2.261, 8.677, 6.002], [0.765, 8.012, 5.942], [6.816, 7.031, 9.876], [1.303, 0.606, 6.432], [10.314, 9.224, 5.332], [6.0, 8.042, 15.542], [5.412, 8.695, 6.226], [7.575, 3.194, 5.473], [2.51, 5.118, 11.826], [4.856, 0.308, 11.082], [4.747, 3.826, 10.084], [6.978, 6.729, 11.466], [8.9, 1.118, 11.014], [10.281, 4.136, 9.75], [4.936, 7.294, 6.968], [5.315, 4.125, 11.568], [0.781, 3.153, 10.579], [6.409, 2.52, 7.775], [6.594, 1.3, 8.836], [6.242, 6.45, 7.415], [2.145, 2.85, 9.701], [8.523, 5.543, 8.395], [9.5, 8.535, 11.338], [10.264, 0.127, 6.216], [8.027, 1.272, 9.623], [9.872, 8.385, 9.778], [2.816, 9.008, 12.896], [6.639, 5.088, 11.579], [6.013, 7.255, 12.635], [9.132, 2.937, 5.879], [0.816, 5.0, 5.803], [6.099, 10.469, 8.026], [2.352, 8.104, 10.408], [6.217, 2.586, 6.15], [9.75, 4.507, 8.268], [2.034, 6.481, 12.505], [9.269, 3.171, 7.483], [0.504, 5.069, 7.401], [4.152, 6.164, 6.092], [0.719, 6.55, 5.239], [4.512, 9.457, 10.256], [3.755, 4.588, 6.322], [4.027, 4.765, 12.401], [2.544, 9.824, 8.397], [3.454, 4.271, 7.886], [0.363, 8.391, 12.17], [7.463, 6.754, 8.408], [5.709, 2.815, 12.382], [5.987, 0.229, 12.271], [3.888, 0.28, 6.402], [4.923, 3.544, 5.824], [3.371, 8.745, 9.325], [9.679, 10.195, 7.679], [3.091, 2.664, 19.135], [2.656, 2.456, 22.809], [10.43, 2.448, 23.004], [4.06, 7.697, 23.299], [2.688, 0.699, 24.76], [7.94, 0.7, 24.76], [0.488, 7.59, 17.884], [0.464, 6.084, 16.282], [10.424, 5.944, 23.008], [7.934, 4.198, 24.775], [9.393, 7.832, 21.145], [3.152, 0.209, 18.448], [1.609, 4.427, 20.879], [6.964, 9.748, 17.062], [9.307, 4.194, 23.3], [2.684, 4.196, 24.77], [0.25, 0.693, 24.819], [7.507, 4.418, 14.696], [2.648, 5.942, 22.812], [3.777, 6.397, 14.9], [7.898, 5.942, 22.814], [9.434, 4.154, 18.976], [7.907, 2.458, 22.814], [10.431, 9.442, 23.0], [2.111, 8.127, 16.844], [9.367, 8.446, 16.944], [1.398, 2.447, 24.392], [7.937, 7.695, 24.765], [3.862, 7.753, 21.07], [5.496, 7.702, 24.829], [2.648, 6.099, 16.467], [6.928, 2.94, 15.984], [4.676, 8.9, 19.043], [8.43, 2.434, 18.891], [4.06, 4.198, 23.299], [6.649, 2.45, 24.396], [5.177, 9.447, 23.007], [5.555, 1.998, 17.376], [8.423, 9.155, 19.344], [6.692, 7.07, 20.848], [9.386, 6.297, 18.975], [8.526, 1.539, 16.43], [8.419, 9.675, 14.638], [0.246, 7.696, 24.824], [9.282, 5.149, 15.535], [5.5, 0.698, 24.822], [9.312, 7.693, 23.296], [5.493, 4.198, 24.828], [4.925, 1.566, 19.427], [4.066, 0.7, 23.295], [2.685, 7.695, 24.767], [6.644, 5.948, 24.399], [5.181, 2.451, 23.006], [7.645, 2.311, 20.788], [5.174, 5.95, 23.013], [3.056, 9.518, 20.412], [2.655, 9.446, 22.811], [5.001, 6.961, 19.591], [10.193, 9.716, 20.554], [6.66, 1.642, 14.494], [1.397, 9.443, 24.392], [1.412, 0.345, 20.553], [7.907, 9.446, 22.812], [1.428, 1.309, 18.693], [0.243, 4.194, 24.826], [9.317, 0.695, 23.294], [6.647, 9.447, 24.394], [4.178, 0.54, 21.028], [2.786, 4.198, 17.041], [1.393, 5.942, 24.396], [6.889, 7.134, 18.395], [8.163, 0.491, 18.188], [1.138, 8.528, 19.54], [4.231, 6.793, 17.617], [9.105, 0.78, 21.171], [1.403, 1.511, 16.631], [1.652, 5.961, 18.564], [1.022, 0.212, 13.737], [5.142, 3.871, 15.534], [5.828, 3.009, 20.357], [8.478, 7.346, 11.79], [10.213, 3.545, 14.777], [3.627, 2.457, 16.168], [8.214, 6.866, 15.121], [7.854, 8.586, 15.841], [8.15, 1.82, 12.279], [3.694, 10.437, 15.109], [2.399, 4.451, 19.381], [10.325, 1.56, 15.168], [10.162, 0.26, 18.626], [0.68, 3.29, 18.73], [8.457, 4.337, 17.128], [8.077, 7.418, 19.77], [2.789, 0.35, 13.586], [4.345, 8.938, 16.932], [2.776, 2.12, 14.106], [5.784, 6.024, 14.444], [8.838, 4.01, 20.857], [4.019, 5.167, 19.792], [6.755, 0.705, 19.624]]}, "structure_after_r2SCAN": {"cell_angstrom": [10.5, 10.5, 30.0], "elements": "O Si O O Si O O O O O O O Si Si O O Si Si O O Si O O O O O O Si Si O Si Si O Si Si Si O Si O O O Si Si O O O O O Si Si O O Si Si O O O O O O Si O O O O Si O O O O Si O O O O Hf O O Hf O O O O O O O Hf O O O O O O Hf O O O O Hf O O O Hf Hf O O Hf Hf O O O O O O O O Hf O Hf O Hf Hf O Hf O Hf O Hf O Hf Hf O Hf O O Hf O Hf Hf O O Hf O Hf O O O O O O O O O O Ce O W O O W Ce O O O W W Ce O Ce O O O", "tags": "1110101000100111000001001001111110110001010111110001001000010100101100101222221122111122212121221122121111222111111212221222212121112121222112111111111111111111111111111111", "positions_angstrom": [[2.644, 5.363, 10.181], [1.878, 8.092, 11.966], [10.343, 1.87, 10.95], [10.174, 3.996, 5.171], [6.555, 1.657, 12.883], [6.128, 1.006, 5.649], [5.423, 1.379, 9.962], [4.032, 7.667, 8.272], [0.287, 7.834, 7.487], [8.171, 8.088, 7.836], [3.424, 0.874, 11.741], [9.475, 1.37, 5.562], [5.433, 10.312, 6.543], [3.231, 4.049, 9.423], [8.927, 10.097, 11.422], [1.344, 3.984, 11.913], [9.619, 8.668, 8.236], [2.504, 10.096, 6.805], [2.319, 4.42, 5.549], [2.261, 8.677, 6.002], [0.765, 8.012, 5.942], [6.802, 7.085, 9.846], [1.303, 0.606, 6.432], [10.314, 9.224, 5.332], [5.749, 8.26, 15.373], [5.412, 8.695, 6.226], [7.575, 3.194, 5.473], [2.474, 5.183, 11.792], [4.806, 0.341, 11.035], [4.716, 3.881, 10.058], [6.921, 6.804, 11.436], [8.86, 1.161, 11.043], [10.254, 4.156, 9.758], [4.936, 7.294, 6.968], [5.285, 4.206, 11.53], [0.754, 3.185, 10.593], [6.409, 2.52, 7.775], [6.594, 1.3, 8.836], [6.242, 6.45, 7.415], [2.106, 2.876, 9.702], [8.523, 5.543, 8.395], [9.455, 8.574, 11.334], [10.264, 0.127, 6.216], [8.01, 1.316, 9.643], [9.851, 8.4, 9.783], [2.732, 9.114, 12.873], [6.601, 5.171, 11.549], [5.89, 7.362, 12.52], [9.132, 2.937, 5.879], [0.816, 5.0, 5.803], [6.099, 10.469, 8.026], [2.324, 8.143, 10.4], [6.217, 2.586, 6.15], [9.75, 4.507, 8.268], [1.976, 6.542, 12.455], [9.269, 3.171, 7.483], [0.504, 5.069, 7.401], [4.152, 6.164, 6.092], [0.719, 6.55, 5.239], [4.515, 9.462, 10.238], [3.755, 4.588, 6.322], [4.001, 4.856, 12.362], [2.544, 9.824, 8.397], [3.454, 4.271, 7.886], [0.311, 8.436, 12.172], [7.463, 6.754, 8.408], [5.682, 2.873, 12.279], [5.897, 0.284, 12.258], [3.888, 0.28, 6.402], [4.923, 3.544, 5.824], [3.367, 8.748, 9.322], [9.679, 10.195, 7.679], [2.896, 2.873, 18.827], [2.401, 2.671, 22.569], [10.175, 2.662, 22.764], [3.805, 7.912, 23.059], [2.433, 0.914, 24.52], [7.685, 0.914, 24.521], [0.244, 7.841, 17.677], [0.229, 6.34, 16.038], [10.169, 6.159, 22.768], [7.679, 4.413, 24.535], [9.152, 8.025, 20.894], [2.926, 0.394, 18.244], [1.386, 4.63, 20.598], [6.749, 10.003, 16.848], [9.052, 4.409, 23.06], [2.429, 4.411, 24.53], [-0.006, 0.907, 24.579], [7.316, 4.56, 14.509], [2.392, 6.156, 22.572], [3.543, 6.532, 14.7], [7.642, 6.157, 22.574], [9.231, 4.366, 18.772], [7.652, 2.673, 22.574], [10.175, 9.657, 22.76], [1.879, 8.367, 16.64], [9.143, 8.717, 16.69], [1.142, 2.662, 24.152], [7.682, 7.91, 24.525], [3.599, 7.93, 20.837], [5.24, 7.917, 24.589], [2.38, 6.36, 16.249], [6.768, 3.153, 15.888], [4.477, 9.126, 18.886], [8.156, 2.684, 18.637], [3.805, 4.413, 23.059], [6.394, 2.665, 24.156], [4.921, 9.662, 22.768], [5.321, 2.156, 17.178], [8.219, 9.364, 19.109], [6.457, 7.257, 20.615], [9.146, 6.51, 18.714], [8.378, 1.744, 16.239], [8.126, 9.852, 14.378], [-0.01, 7.91, 24.584], [9.071, 5.37, 15.31], [5.245, 0.913, 24.582], [9.057, 7.908, 23.056], [5.238, 4.413, 24.588], [4.697, 1.758, 19.25], [3.811, 0.915, 23.056], [2.43, 7.91, 24.527], [6.389, 6.162, 24.16], [4.926, 2.666, 22.767], [7.404, 2.547, 20.57], [4.918, 6.165, 22.773], [2.798, 9.716, 20.243], [2.399, 9.66, 22.571], [4.774, 7.166, 19.403], [9.946, 9.934, 20.363], [6.434, 1.792, 14.464], [1.141, 9.657, 24.152], [1.168, 0.562, 20.348], [7.651, 9.66, 22.572], [1.217, 1.51, 18.504], [-0.013, 4.409, 24.586], [9.062, 0.909, 23.054], [6.392, 9.662, 24.154], [3.923, 0.752, 20.81], [2.535, 4.451, 16.821], [1.138, 6.157, 24.156], [6.649, 7.392, 18.15], [7.957, 0.708, 18.016], [0.904, 8.758, 19.322], [3.984, 7.042, 17.402], [8.858, 1.007, 20.896], [1.254, 1.734, 16.408], [1.407, 6.189, 18.331], [0.926, 0.42, 13.596], [4.994, 4.144, 15.504], [5.582, 3.227, 20.133], [8.42, 7.399, 11.792], [10.05, 3.754, 14.61], [3.453, 2.7, 16.031], [7.928, 7.051, 14.983], [7.6, 8.816, 15.642], [8.096, 1.829, 12.325], [3.547, 10.602, 15.017], [2.182, 4.667, 19.103], [10.145, 1.762, 14.991], [9.957, 0.487, 18.384], [0.453, 3.474, 18.487], [8.275, 4.556, 16.906], [7.844, 7.624, 19.542], [2.695, 0.493, 13.464], [4.146, 9.178, 16.805], [2.782, 2.277, 13.917], [5.575, 6.202, 14.368], [8.606, 4.237, 20.627], [3.802, 5.365, 19.524], [6.527, 0.914, 19.431]]}, "run_times": ["melt and quench of 2 cells with the learned potential PET-MAD, 64 runs (172 atoms): 3,196 to 5,453 s each on 4 vCPUs (AMD EPYC).", "r²SCAN relaxation, 128 runs (172 atoms): 432 to 8,788 s each on 16 vCPUs (AMD EPYC, Intel Xeon).", "HSE06 single point, 4 runs (172 atoms): 599 to 1,943 s each on 16 vCPUs (AMD EPYC, Intel Xeon)."]}